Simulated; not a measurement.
{"formula": "BaCo2B2", "space_group": "I4/mmm", "property": "optical response and colour of a metal", "method": {"name": "r²SCAN", "program": "dft", "known_error": "In our tests on 21 metals, its reflectance near 633 nm missed the measured one by 4 percentage points in the median, but by 19 to 28 in copper, TiN and AuAl₂, and in an earlier test by 38 in VN."}, "notes": ["The spectrum is that of independent particles, without local fields or spin–orbit coupling. The free electrons' damping isn't calculated, but taken as 0.1 eV. The transitions between bands are smeared by 0.1 eV, and their lifetimes, which would smooth peaks and dips, are left out.", "A reflectance is a flat surface's at normal incidence, and the colour is that of its mirror reflection in daylight. They and ε are means over polarisations. The film is free-standing and has that mean ε, and the sunlight is AM1.5G. The sphere is far smaller than the wavelength, and a value for a range is a mean over photon energy.", "The lowest plasmon is taken as the first energy at which ε₁ rises through zero with an ε₂ under 2, or under 5 if that zero is sharp. The strongest peak of energy loss can lie far higher. Over 8 eV ε₁ often grazes zero, so the plasmon can be many eV wide, and another zero could have counted. Its energy hasn't been tested against measurement.", "The remaining notes are on the crystal's structure and ground state.", "r²SCAN puts the magnetic metals Cr, Fe and Co too low in energy beside many of their compounds, so one that has been made can seem unstable, most of all where that element is among its competing phases."], "structure": {"cell": {"a": 3.624, "c": 11.366}, "sites": [["Ba", "2a", 0, 0, 0], ["Co", "4d", 0, 0.5, 0.25], ["B", "4e", 0, 0, 0.3138]], "relaxed_in": "r²SCAN", "starting_structure": "a calculated one from the Alexandria database"}, "values": {"unscreened_plasma_energy_of_free_electrons_eV": 3.09, "least_unscreened_plasma_energy_over_polarisations_eV": 2.51, "polarisation_of_plasmon_and_onset": "across c", "lowest_plasmon_eV": 11.6, "interband_onset_eV": null, "reflectance_percent": {"450 nm": 37, "550 nm": 39, "633 nm": 40, "650 nm": 41}, "permittivity_at_633_nm": {"ε1": 3.4, "ε2": 11}, "interband_ε2": {"0.5 eV": 24, "0.75 eV": 18, "1 eV": 16, "1.25 eV": 14, "1.5 eV": 11, "2 eV": 11, "3 eV": 9.5, "5 eV": 5.2}, "colour_CIELAB": {"L*": 68, "a*": 2, "b*": 2, "C*": 2}, "sunlight_absorbed_by_an_opaque_piece_percent": 57, "daylight_through_a_10_nm_film_percent": 40, "width_of_hyperbolic_range_eV": 0.0, "absorption_of_a_small_sphere_in_water_um2_per_um3": {"400 to 700 nm": 17, "700 to 1350 nm": 7.7}, "mean_interband_ε2_from_800_to_2500_nm": 16}, "ground_state": {"method": "r²SCAN", "program": "dft", "energy_above_hull_meV_per_atom": 12, "magnetic_order": "none"}, "notes_on_the_results": {"notes": ["The free electrons' plasma energy is 3.09 eV (3.3 across c and 2.5 along c). The plasmon is given for light polarised across c, where the crystal conducts best. That polarisation's ε₁ first rises through zero at 1.31 eV, but with an ε₂ of 15 that is too damped to count as a plasmon. The lowest zero that is sharp, or has little loss, is the plasmon at 11.60 eV.", "For light polarised across c, the ε₂ of the transitions between bands is already over 1 at 0.3 eV, the lowest energy that is looked at, so no onset is given. A clear window, in which it stays under 1 just above the plasmon, is looked for only where the plasmon lies under 5 eV.", "The absorption of a small sphere of it in water has no strong, clear peak between 0.5 and 5 eV, but rises to 64 μm² per μm³ by 5 eV. The sphere's plasmon needs ε₁ near −3.5 and a small ε₂.", "From 4.13 eV to 5.51 eV, ε₁ is negative for one polarisation and positive for another, and that is the widest of several such stretches. But to count as hyperbolic it has to be larger in size than ε₂ in both, and no such range is 0.05 eV wide. Within that stretch it comes nearest at 5.16 eV, where ε is −1.2 + 5.2i across c and 3.0 + 3.6i along c."]}, "run_times": {"this_property": ["r²SCAN single point with independent-particle optics (5 atoms, 800 k-points, 400-point k-mesh for the optics, 65 bands, k·p interpolation between the k-points): 28 s on 4 vCPUs (AMD EPYC)."]}}